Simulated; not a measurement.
{"formula": "YScCo2Ge2", "space_group": "P-3m1", "property": "electric field gradients and quadrupole couplings", "method": {"name": "r²SCAN", "program": "dft", "known_error": "In our tests on 74 crystals, none a known magnet or with a U, 83 quadrupole couplings lay typically 10% from the measured ones, but small ones can be far off, and in four salts with nearly degenerate d orbitals Fe's Mössbauer splittings were mostly 1.6 to 3 times too large."}, "notes": ["The gradients are for atoms at rest. Vzz is the tensor's principal value of largest size. A coupling is the size of eQVzz/h, for the isotope's tabulated quadrupole moment Q (Stone, IAEA, INDC(NDS)-0833, 2021).", "The gradients are those of the magnetic state, whose order, uneven filling of the orbitals or slight distortion can give a site a gradient or an asymmetry that the structure's symmetry forbids. Where it makes a site's atoms differ, the largest is given. An NQR line leaves out the hyperfine field of that order, which would split it.", "The remaining notes are on the crystal's structure and ground state.", "r²SCAN puts the magnetic metals Cr, Fe and Co too low in energy beside many of their compounds, so one that has been made can seem unstable, most of all where that element is among its competing phases.", "r²SCAN can give a metal moments that are too large, or that the real one lacks, and can choose the wrong order."], "caution": "Some of these results are doubtful; see the notes after them.", "structure": {"cell": {"a": 4.19, "c": 6.702}, "sites": [["Y", "1a", 0, 0, 0], ["Sc", "1b", 0, 0, 0.5], ["Co", "2d", "1/3", "2/3", 0.3428], ["Ge", "2d", "1/3", "2/3", 0.7234]], "relaxed_in": "r²SCAN", "starting_structure": "a calculated one from the Alexandria database"}, "values": {"sites": {"Y": {"Vzz_1e21_V_per_m2": -3.83, "asymmetry": 0.0}, "Sc": {"Vzz_1e21_V_per_m2": 2.52, "asymmetry": 0.0, "Vzz_axis": "along c", "isotope": "45Sc", "quadrupole_coupling_size_MHz": 13.4, "highest_NQR_line_MHz": 2.87}, "Co": {"Vzz_1e21_V_per_m2": 5.69, "asymmetry": 0.0, "isotope": "59Co", "quadrupole_coupling_size_MHz": 57.8, "highest_NQR_line_MHz": 12.4}, "Ge": {"Vzz_1e21_V_per_m2": 5.35, "asymmetry": 0.0, "isotope": "73Ge", "quadrupole_coupling_size_MHz": 25.4, "highest_NQR_line_MHz": 4.23}}}, "ground_state": {"method": "r²SCAN", "program": "dft", "energy_above_hull_meV_per_atom": 21, "magnetic_order": "ferromagnetic"}, "notes_on_the_results": {"notes": ["At Y, Co and Ge, a coarser mesh of k-points may change the gradient by up to a quarter, or by 0.04 × 10²¹ V/m² where it is small."]}, "run_times": {"this_property": ["r²SCAN single point with electric field gradients, 2 runs (6 atoms, spin-polarised): 37 s (2,250 k-points) and 59 s (4,356 k-points) on 16 vCPUs (AMD EPYC)."]}}